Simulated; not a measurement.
{"material": "amorphous SiO₂/largely crystalline HfO₂ with an oxide layer of 75% P and 25% Nd", "family": "dipole layers between amorphous silica and largely crystalline hafnia", "design": {"dopant": "P", "codopant": "Nd", "share": 25}, "added_cations_1e14_per_cm2": {"Nd": 1.81, "P": 5.44}, "method": "Learned potentials made this structure. NEP89 quenched the two films, and PET-MAD relaxed them, and then, with every mass set to 25 u, melted the middle of the stack at 5000 K, held it at 3200 K for 4.5 ps, cooled it to 1400 K in 9 ps and then to 100 K, and relaxed it. r²SCAN in our DFT code at 500 eV (PAW, Γ point, dipole correction) then relaxed it for up to 12 steps, towards 0.12 eV/Å. Atoms tagged 0 stayed where the potentials put them, and those tagged 2 moved as one body. The undoped stacks' and crystalline oxides' values were calculated beforehand in our DFT code, with the same PAW files. A threshold shift is the vacuum step of a blank, which is the same stack with a layer of HfO₂, less this stack's. The learned potential is poor for open 4f shells, so it melted La in place of Nd, and only the DFT relaxation tells the two apart. There Nd is trivalent, with its 4f electrons held in the core, so their levels are left out of the gap. In trials with P alone, no chain of bonds joined the silica to the hafnia in 3 of 16 cells. The shift of such a cell is that of two separate faces with the oxide between them, and not of a bonded gate stack.", "check_against_measurements": "This method missed its check: for six elements, differences between mean shifts were 0.32 V off, where 0.25 was allowed and predicting no change gives 0.44. That supports a large change's direction, and not its size. The other quantities are unchecked. No measured shift was compared for Nd. No measured shift was compared for P.", "limits": "There is no silicon channel, gate metal or fixed charge, and the layer was put at the interface by hand. The potentials have no explicit long-range electrostatics. PET-MAD's energies favour large dipoles more than r²SCAN's do, so it probably exaggerates differences between layers. The slab's free faces can set its gap. The melt's height is fixed by an assumed volume for each oxide, which the added thickness mostly repeats.", "note": "This is one small glass. Its step scatters from glass to glass by 0.6 to 1.2 V, depending on the layer, so only the mean of many is a prediction. A state's shares are as our DFT code divides it among the atoms, and another division would give other shares.", "caution": "Some of these results are doubtful; see the notes after them.", "zero_of_the_shifts": "The blank only adds HfO₂ to HfO₂, which should shift nothing, yet its vacuum step lies 0.26 ± 0.05 V from that of the stack with no layer, for an unknown cause. So the zero of these shifts is unsure by about that much, and those from the blank were mostly more negative than the measured ones.", "threshold_shift_of_all_cells_V": {"mean": -0.706, "standard_error": 0.099, "cells": 126, "mean_from_the_stack_with_no_layer": -0.432}, "r2SCAN": {"vacuum_step_hafnia_less_silica_eV": -0.377, "slab_gap_eV": 3.143, "highest_filled_state_shares": {"Si": 0.0, "O": 0.95, "Hf": 0.05, "P": 0.0, "Nd": 0.0}, "lowest_empty_state_shares": {"Si": 0.48, "O": 0.52, "Hf": 0.0, "P": 0.0, "Nd": 0.0}, "threshold_shift_V": -1.927, "largest_force_left_eV_per_angstrom": 0.111, "dopants": {"Nd": {"effective_coordination_number": 5.38, "oxygen_bond_angstrom": 2.374, "share_of_its_oxygens_on_Si": 0.4, "share_of_its_oxygens_on_Hf": 0.3}, "P": {"effective_coordination_number": 3.92, "oxygen_bond_angstrom": 1.535, "share_of_its_oxygens_on_Si": 0.22, "share_of_its_oxygens_on_Hf": 0.52}}, "Si_O_Si_bridges": 41, "oxygens_on_one_Si": 13, "O_O_bonds": 0}, "structure_from_the_learned_potentials": {"cell_angstrom": [10.5, 10.5, 30.0], "elements": "Si O Si Si Si O O Si O O Si O O O O O Si O Si O O O O Si O Si Si O O O O Si O O O Si Si Si O O O Si Si Si Si O Si O O O O O O Si O O Si O O O O O O O O O Si O O Si O O Hf Hf O O O O Hf O Hf O O O O O O O Hf O O O O Hf Hf O O O Hf Hf O O Hf Hf O O O Hf O O O O O O O Hf Hf O Hf O O O O O O O O Hf O Hf O Hf Hf O O Hf O Hf O Hf O Hf Hf O O P O P O O P Nd O O P O O O O O O O O O O O P P O Nd", "tags": "00010100000110000111010101100011010000111011011010101100001101001110101121222121112211121121222212212221221122112221221111221112121121122122111111111111111111111111111111", "positions_angstrom": [[4.517, 4.554, 6.135], [3.075, 4.313, 6.828], [4.161, 9.939, 6.152], [7.717, 7.106, 15.312], [8.043, 7.101, 6.218], [4.298, 0.687, 10.163], [4.951, 3.144, 5.479], [3.866, 0.668, 8.633], [1.1, 3.578, 8.495], [8.564, 9.489, 8.584], [5.426, 1.963, 6.496], [7.706, 8.948, 11.179], [0.542, 1.417, 11.497], [9.339, 2.092, 8.223], [1.422, 2.11, 6.388], [8.844, 5.83, 5.621], [1.598, 0.598, 6.969], [7.732, 7.586, 13.716], [4.201, 1.588, 11.536], [5.553, 1.704, 12.313], [9.036, 8.365, 6.28], [3.721, 5.838, 10.744], [6.899, 2.22, 7.061], [2.9, 4.224, 16.872], [2.257, 0.732, 8.447], [5.312, 6.123, 11.044], [8.76, 8.867, 10.036], [7.51, 6.721, 7.715], [4.508, 1.939, 7.85], [8.569, 0.456, 6.327], [1.109, 6.574, 11.811], [0.606, 8.084, 11.783], [5.689, 4.797, 7.242], [2.813, 4.882, 12.996], [2.621, 10.382, 5.933], [6.006, 6.187, 8.014], [9.541, 4.578, 6.337], [8.461, 1.982, 6.842], [5.796, 7.418, 11.865], [6.05, 6.132, 9.613], [10.103, 8.162, 10.415], [9.264, 9.726, 7.116], [3.801, 4.519, 11.774], [1.241, 5.3, 12.882], [1.624, 3.633, 6.942], [3.022, 0.838, 12.399], [1.518, 0.36, 12.233], [5.227, 0.574, 5.681], [3.55, 5.625, 16.237], [0.638, 4.596, 6.078], [0.542, 3.935, 12.409], [5.017, 7.252, 7.294], [1.545, 9.37, 11.516], [6.872, 8.385, 12.587], [9.304, 4.631, 7.97], [4.519, 5.859, 5.144], [5.155, 7.275, 5.667], [0.322, 10.137, 7.161], [10.3, 8.433, 13.157], [6.162, 9.622, 13.259], [6.736, 7.377, 5.283], [0.551, 5.791, 14.216], [4.384, 8.617, 5.246], [4.37, 9.854, 7.792], [6.709, 7.973, 16.223], [9.665, 3.439, 10.391], [10.098, 2.765, 11.82], [8.979, 3.137, 5.82], [3.05, 7.559, 14.699], [10.008, 3.449, 8.856], [3.56, 3.06, 11.149], [6.997, 5.633, 15.146], [3.718, 2.976, 23.336], [1.944, 7.076, 20.707], [8.961, 1.565, 22.85], [3.72, 1.604, 24.81], [1.971, 4.094, 23.034], [3.598, 5.84, 20.799], [0.219, 2.979, 23.331], [0.295, 2.713, 21.228], [5.488, 7.056, 20.646], [3.791, 0.304, 17.385], [5.467, 1.565, 22.85], [3.716, 6.864, 24.781], [1.022, 10.136, 17.853], [0.235, 8.156, 21.253], [5.91, 5.215, 19.99], [1.973, 9.351, 23.022], [7.3, 3.821, 19.244], [8.824, 9.296, 18.388], [7.219, 4.424, 24.854], [2.925, 4.473, 18.445], [3.715, 4.422, 24.856], [0.222, 8.234, 23.302], [5.467, 5.572, 24.42], [8.967, 4.091, 23.039], [7.71, 0.145, 20.741], [3.724, 9.66, 24.84], [8.971, 0.309, 24.428], [10.42, 5.197, 15.978], [5.466, 4.092, 23.044], [0.221, 4.424, 24.849], [7.221, 8.23, 23.306], [5.723, 1.158, 20.607], [0.218, 6.864, 24.774], [5.464, 6.819, 22.828], [3.494, 0.33, 20.302], [9.026, 9.001, 20.485], [5.476, 9.348, 23.025], [1.971, 6.824, 22.824], [1.408, 6.902, 16.628], [1.959, 8.172, 19.03], [7.216, 1.606, 24.811], [0.223, 9.662, 24.84], [0.22, 1.605, 24.801], [0.138, 8.402, 17.504], [3.723, 8.231, 23.304], [7.216, 6.864, 24.782], [9.065, 1.705, 20.727], [3.787, 8.28, 21.022], [0.114, 9.131, 15.583], [8.584, 2.407, 18.988], [8.963, 6.82, 22.824], [7.225, 9.661, 24.845], [7.2, 2.711, 21.2], [3.468, 2.77, 21.175], [10.455, 0.177, 20.567], [1.97, 5.572, 24.412], [5.716, 10.385, 19.094], [7.216, 2.978, 23.337], [5.509, 2.684, 19.311], [6.882, 9.393, 17.756], [8.968, 5.572, 24.415], [9.996, 1.468, 16.938], [7.283, 8.01, 21.09], [5.474, 0.31, 24.429], [1.974, 1.568, 22.848], [4.119, 4.146, 19.927], [8.971, 9.349, 23.023], [1.974, 0.31, 24.426], [7.1, 4.494, 17.358], [1.748, 1.352, 20.703], [3.762, 9.29, 18.964], [9.752, 7.205, 19.073], [6.48, 0.027, 16.286], [2.895, 7.055, 16.112], [6.468, 3.204, 15.288], [7.327, 4.279, 15.853], [8.909, 10.252, 14.108], [1.873, 1.363, 16.275], [3.439, 1.378, 16.358], [7.161, 1.45, 13.88], [9.152, 6.959, 16.082], [0.919, 0.072, 13.746], [0.808, 1.143, 17.48], [10.182, 5.024, 18.012], [4.007, 1.034, 15.015], [3.609, 8.089, 16.998], [1.495, 4.018, 16.186], [0.719, 5.531, 20.229], [3.828, 2.852, 16.694], [8.717, 5.122, 20.032], [8.831, 4.042, 15.578], [1.414, 1.867, 18.718], [5.424, 4.802, 12.022], [8.85, 2.37, 12.681], [9.964, 5.669, 19.363], [10.25, 9.634, 14.205], [5.405, 8.003, 18.869], [4.773, 9.334, 15.089]]}, "structure_after_r2SCAN": {"cell_angstrom": [10.5, 10.5, 30.0], "elements": "Si O Si Si Si O O Si O O Si O O O O O Si O Si O O O O Si O Si Si O O O O Si O O O Si Si Si O O O Si Si Si Si O Si O O O O O O Si O O Si O O O O O O O O O Si O O Si O O Hf Hf O O O O Hf O Hf O O O O O O O Hf O O O O Hf Hf O O O Hf Hf O O Hf Hf O O O Hf O O O O O O O Hf Hf O Hf O O O O O O O O Hf O Hf O Hf Hf O O Hf O Hf O Hf O Hf Hf O O P O P O O P Nd O O P O O O O O O O O O O O P P O Nd", "tags": "00010100000110000111010101100011010000111011011010101100001101001110101121222121112211121121222212212221221122112221221111221112121121122122111111111111111111111111111111", "positions_angstrom": [[4.517, 4.554, 6.135], [3.075, 4.313, 6.828], [4.161, 9.939, 6.152], [7.295, 7.27, 15.136], [8.043, 7.101, 6.218], [4.317, 0.72, 10.152], [4.951, 3.144, 5.479], [3.866, 0.668, 8.633], [1.1, 3.578, 8.495], [8.564, 9.489, 8.584], [5.426, 1.963, 6.496], [7.459, 9.004, 11.078], [0.369, 1.411, 11.386], [9.339, 2.092, 8.223], [1.422, 2.11, 6.388], [8.844, 5.83, 5.621], [1.598, 0.598, 6.969], [7.436, 7.698, 13.542], [4.077, 1.595, 11.528], [5.378, 1.773, 12.369], [9.036, 8.365, 6.28], [3.589, 5.779, 10.622], [6.899, 2.22, 7.061], [2.514, 4.483, 16.65], [2.257, 0.732, 8.447], [5.144, 6.16, 10.978], [8.578, 8.826, 10.017], [7.51, 6.721, 7.715], [4.508, 1.939, 7.85], [8.569, 0.456, 6.327], [1.011, 6.54, 11.696], [0.431, 8.02, 11.703], [5.689, 4.797, 7.242], [2.701, 4.941, 12.962], [2.621, 10.382, 5.933], [6.006, 6.187, 8.014], [9.541, 4.578, 6.337], [8.461, 1.982, 6.842], [5.472, 7.545, 11.725], [6.0, 6.133, 9.608], [9.842, 8.014, 10.423], [9.264, 9.726, 7.116], [3.683, 4.534, 11.745], [1.113, 5.297, 12.805], [1.624, 3.633, 6.942], [2.861, 0.745, 12.24], [1.334, 0.326, 12.084], [5.227, 0.574, 5.681], [3.137, 5.885, 15.981], [0.638, 4.596, 6.078], [0.503, 3.875, 12.377], [5.017, 7.252, 7.294], [1.308, 9.339, 11.363], [6.56, 8.504, 12.449], [9.304, 4.631, 7.97], [4.519, 5.859, 5.144], [5.155, 7.275, 5.667], [0.322, 10.137, 7.161], [10.14, 8.379, 13.082], [5.856, 9.735, 13.139], [6.736, 7.377, 5.283], [0.311, 5.854, 14.046], [4.384, 8.617, 5.246], [4.37, 9.854, 7.792], [6.284, 8.203, 15.981], [9.595, 3.488, 10.368], [9.976, 2.773, 11.795], [8.979, 3.137, 5.82], [2.644, 7.833, 14.459], [10.008, 3.449, 8.856], [3.429, 3.063, 11.148], [6.541, 5.814, 14.944], [3.291, 3.325, 23.1], [1.515, 7.39, 20.488], [8.534, 1.914, 22.614], [3.293, 1.952, 24.574], [1.543, 4.443, 22.798], [3.186, 6.174, 20.571], [-0.208, 3.328, 23.095], [-0.133, 3.049, 20.988], [5.066, 7.37, 20.419], [3.357, 0.59, 17.196], [5.039, 1.914, 22.614], [3.288, 7.212, 24.545], [0.55, 10.454, 17.653], [-0.177, 8.493, 21.011], [5.507, 5.547, 19.752], [1.546, 9.699, 22.786], [6.881, 4.119, 19.02], [8.378, 9.563, 18.192], [6.791, 4.773, 24.618], [2.574, 4.758, 18.216], [3.288, 4.77, 24.62], [-0.206, 8.582, 23.066], [5.039, 5.921, 24.184], [8.54, 4.44, 22.803], [7.281, 0.471, 20.541], [3.297, 10.008, 24.604], [8.544, 0.658, 24.192], [10.021, 5.422, 15.795], [5.039, 4.44, 22.808], [-0.207, 4.773, 24.613], [6.794, 8.579, 23.07], [5.297, 1.475, 20.376], [-0.21, 7.212, 24.538], [5.037, 7.168, 22.592], [3.066, 0.656, 20.071], [8.584, 9.327, 20.287], [5.048, 9.697, 22.789], [1.543, 7.172, 22.588], [1.021, 7.16, 16.41], [1.53, 8.46, 18.776], [6.788, 1.954, 24.575], [-0.205, 10.01, 24.604], [-0.207, 1.954, 24.565], [-0.207, 8.66, 17.374], [3.295, 8.58, 23.068], [6.788, 7.213, 24.546], [8.642, 2.027, 20.503], [3.36, 8.614, 20.771], [-0.299, 9.307, 15.444], [8.163, 2.709, 18.755], [8.535, 7.169, 22.588], [6.798, 10.009, 24.609], [6.779, 3.048, 20.964], [3.048, 3.101, 20.947], [10.04, 0.51, 20.349], [1.543, 5.921, 24.176], [5.316, 10.694, 18.865], [6.788, 3.326, 23.101], [5.086, 2.994, 19.093], [6.463, 9.648, 17.524], [8.541, 5.92, 24.179], [9.552, 1.774, 16.667], [6.845, 8.342, 20.861], [5.046, 0.658, 24.193], [1.547, 1.916, 22.612], [3.727, 4.473, 19.721], [8.543, 9.698, 22.787], [1.546, 0.658, 24.19], [6.648, 4.662, 17.108], [1.309, 1.694, 20.468], [3.359, 9.607, 18.76], [9.336, 7.472, 18.865], [6.102, 0.264, 16.021], [2.497, 7.323, 15.875], [6.159, 3.333, 15.014], [6.927, 4.456, 15.612], [8.683, 10.287, 13.703], [1.433, 1.624, 16.049], [2.997, 1.626, 16.134], [7.017, 1.506, 13.861], [8.725, 7.118, 15.893], [0.731, 0.048, 13.596], [0.352, 1.451, 17.246], [9.789, 5.278, 17.83], [3.546, 1.217, 14.803], [3.224, 8.368, 16.741], [1.084, 4.236, 16.049], [0.306, 5.833, 20.043], [3.418, 3.1, 16.433], [8.302, 5.407, 19.829], [8.443, 4.284, 15.367], [0.953, 2.194, 18.47], [5.288, 4.886, 12.005], [8.711, 2.438, 12.654], [9.554, 5.944, 19.167], [9.998, 9.666, 13.997], [4.991, 8.314, 18.637], [4.363, 9.578, 14.849]]}, "notes_on_the_results": {"known_limit": "Where our DFT code holds a lanthanide's 4f shell in the core, it uses pslibrary's PAW files with an added f projector. That projector was set by agreement with VASP, so a repeat in VASP isn't wholly independent. "}, "run_times": ["melt and quench of 2 cells with the learned potential PET-MAD, 64 runs (170 atoms): 2,519 to 5,143 s each on 4 vCPUs (AMD EPYC, Intel Xeon).", "r²SCAN relaxation in our DFT code, 127 runs (170 atoms): 147 to 1,183 s each on 16 vCPUs (AMD EPYC, Intel Xeon).", "HSE06 single point in our DFT code, 4 runs (170 atoms): 701 to 963 s each on 16 vCPUs (Intel Xeon).", "r²SCAN relaxation in our DFT code (170 atoms): 905 s on 16 vCPUs (Intel Xeon)."]}